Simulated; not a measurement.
{"formula": "LaRuSn2", "space_group": "Cmcm", "property": "plasma frequency and Fermi velocity", "method": {"name": "r²SCAN", "program": "The DFT code and BoltzTraP2 26.3.1", "known_error": "In our tests on 28 metals, its plasma frequencies missed the measured ones by 13% in the median and were mostly too high, most of all in the magnets Fe and FeSn, at 1.7 and 2.6 times the measured."}, "notes": ["BoltzTraP2 interpolated the bands from 201 irreducible k-points. The sums over the Fermi surface are at 300 K, without spin–orbit coupling. The plasma frequency is Drude's, unscreened. All electrons are taken to have one mean free path λ, which isn't calculated. Correlations that make electrons heavier are left out."], "caution": "The crystal's structure or ground state is in some doubt; see the notes after the results.", "values": {"plasma_frequency_eV": 3.17, "rms_fermi_velocity_1e5_m_per_s": 4.31, "resistivity_times_mean_free_path_1e-16_ohm_m2": 22.5, "lowest_plasma_frequency_eV": 2.59, "highest_plasma_frequency_eV": 3.99, "resistivity_times_mean_free_path_along_best_axis_1e-16_ohm_m2": 14.6, "resistivity_times_mean_free_path_along_worst_axis_1e-16_ohm_m2": 31.2}, "structure": {"cell": {"a": 4.397, "b": 11.239, "c": 7.636}, "sites": [["La", "4c", 0, 0.0673, 0.25], ["Ru", "4c", 0, 0.7868, 0.25], ["Sn", "8f", 0, 0.3499, 0.0505]], "relaxed_in": "r²SCAN", "starting_structure": "a calculated one from the Alexandria database"}, "ground_state": {"method": "r²SCAN", "program": "dft", "energy_above_hull_meV_per_atom": 18, "magnetic_order": "none"}, "notes_on_the_results": {"notes": ["The plasma frequency is 3.99 eV along a, 2.75 along b and 2.59 along c, with a root mean square of 3.17. On their own k-mesh, these sums have 0.49 states per eV and atom at the Fermi level.", "The resistivity times λ is 14.6 × 10⁻¹⁶ Ω m² along a, 30.1 along c and 31.2 along b, with a harmonic mean of 22.5.", "The remaining notes are on the crystal's structure and ground state.", "Learned potentials relaxed some other structures of this formula and put them higher, and DFT didn't calculate them, so one may still be lower."]}, "run_times": {"this_property": ["r²SCAN single point with band energies (8 atoms, 240 k-points, bands at 88 k-points): 30 s on 4 vCPUs (AMD EPYC).", "r²SCAN single point with band energies, 2 runs (8 atoms, 240 k-points): 12 s (bands at 201 k-points) and 16 s (bands at 320 k-points) on 16 vCPUs (AMD EPYC).", "BoltzTraP2, band interpolation and Boltzmann transport, 2 runs (8 atoms, 5 bands): 3 s (88 irreducible k-points) and 4 s (201 irreducible k-points) on 4 vCPUs (Intel Xeon).", "Together these used 9.9 vCPU-minutes."]}}